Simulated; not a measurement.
{"formula": "NbCo3B2", "space_group": "P6/mmm", "property": "Bader charges", "method": {"name": "r²SCAN, with Bader's analysis of the density", "program": "our DFT code", "known_error": "In our tests on over 100 crystals, our DFT code's and VASP's mean charges of an element differed by 0.01 e in the median, and by about 0.3 e at most, in perchlorates, where our DFT code's match a calculation with all the electrons."}, "notes": ["A Bader charge is not an oxidation state: in a salt it's usually smaller, and in an alloy it also counts how the atoms share the space.", "Our own script averages the atoms' charges, and gives any maximum of the density on a bond between two like atoms of a non-metal or metalloid to those atoms.", "Electrons between the atoms, as in an electride, count as an atom's unless the density has a maximum there.", "The remaining notes are on the crystal's structure and ground state.", "r²SCAN puts the magnetic metals Cr, Fe and Co too low in energy beside many of their compounds, so one that has been made can seem unstable, most of all where that element is among its competing phases."], "structure": {"cell": {"a": 4.797, "c": 2.924}, "sites": [["Nb", "1a", 0, 0, 0], ["Co", "3g", 0.5, 0, 0.5], ["B", "2c", "1/3", "2/3", 0]], "relaxed_in": "r²SCAN", "starting_structure": "a calculated one from the Alexandria database"}, "values": {"mean_charges_e": {"Nb": 1.39, "Co": -0.21, "B": -0.38}, "mean_basin_volumes_Å3": {"Nb": 12.9, "Co": 10.2, "B": 7.4}}, "ground_state": {"method": "r²SCAN", "program": "our DFT code", "energy_above_hull_meV_per_atom": 98, "magnetic_order": "none"}, "run_times": {"this_property": ["Our DFT code, r²SCAN single point with Bader charges (6 atoms, 2,057 k-points): 36 s on 4 vCPUs (Intel Xeon)."]}}